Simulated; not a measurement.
{"formula": "CaSc2Pd3", "space_group": "P4/mmm", "property": "orbital make-up of the electronic states", "method": {"name": "r²SCAN, with Löwdin's projections of the states", "program": "our DFT code", "known_error": "In our tests on 61 crystals, our DFT code and VASP agreed within 0.05 eV on a centre and 1 point on a share nine times in ten, but another choice of orbitals often changes a share by 10 to 60% of itself, and typically moves a centre by 0.1 eV, or by 0.3 for an early metal's d and 0.7 for a metal's p."}, "notes": ["Our DFT code projects the states on free atoms' orbitals, made orthogonal by Löwdin's method, and our own script averages over energy, so counts and shares are approximate.", "A shell's centre is the mean energy of the middle 80% of its filled states, over all its element's atoms, and its marks are the means around their 10% and 90% points. Its count includes its share of the bonds, so a formally empty shell has one too.", "Energies are from the Fermi level, and states are counted down to −12 eV, or −17 for Sc 3d. A shell may have gaps between its marks, so its centre is a mean and needn't be a level. Weight in a distant band can pull a mark far out, and the centre too.", "Densities of states are of both spins, and are converged to about 5%, except beside narrow peaks and in dips. Those at the Fermi level are averaged over about 0.1 eV, so beside a steep edge they take in its tail.", "The rest of the states lies in shells that aren't named, such as most elements' outer s, or in no orbital, as between the atoms. Most metals' empty p shells aren't projected on, so their neighbours' counts and shares take in part of that weight.", "The empty d shell of Ca is projected on for the shares, and not for the counts.", "The d shells of Ca and Sc are wide enough to take in part of the neighbours' states, so their weight in the filled states and at the Fermi level can be too high."], "structure": {"cell": {"a": 3.337, "c": 10.323}, "sites": [["Ca", "1a", 0, 0, 0], ["Sc", "2g", 0, 0, 0.3407], ["Pd", "1d", 0.5, 0.5, 0.5], ["Pd", "2h", 0.5, 0.5, 0.2009]], "relaxed_in": "r²SCAN", "starting_structure": "a calculated one from the Alexandria database"}, "values": {"filled_shells": {"Sc 3d": {"electrons_per_atom": 1.7, "centre_eV": -2.48, "lower_mark_eV": -4.4, "upper_mark_eV": -0.3}, "Pd 4d": {"electrons_per_atom": 9.4, "centre_eV": -3.45, "lower_mark_eV": -4.4, "upper_mark_eV": -2.4}}, "states_at_the_fermi_level_per_eV_per_atom": 0.57, "mean_states_per_eV_per_atom_in_ranges_from_the_fermi_level": {"−1.5 to 0 eV": 0.44, "−0.3 to 0 eV": 0.54, "0 to 0.3 eV": 0.6, "0 to 1.5 eV": 0.84}, "shares_at_the_fermi_level_percent": {"Sc 3d": 42, "Ca 3d": 13, "Pd 4d": 13, "the rest": 32}, "states_at_the_fermi_level_per_eV_per_atom_of_its_element": {"Ca 3d": 0.45, "Sc 3d": 0.71, "Pd 4d": 0.14}}, "ground_state": {"method": "r²SCAN", "program": "our DFT code", "energy_above_hull_meV_per_atom": 0, "magnetic_order": "none"}, "notes_on_the_results": {"notes": ["Within 1.5 eV of the Fermi level the density of states, per eV and atom and averaged over about 0.1 eV, is highest (1.25) at +1.10 eV. Within 1.5 eV of the Fermi level it is lowest (0.33) at the lower end of that range."]}, "run_times": {"this_property": ["Our DFT code, r²SCAN single point with density of states, 2 runs (6 atoms, 484 k-points, 2,800-point k-mesh for the density of states): 32 s each on 4 vCPUs (AMD EPYC).", "Of these, the runs added for the analysis of the shells (methods run: r²SCAN) used 2.1 vCPU-minutes.", "Of these, the runs added for the analysis of the Fermi level (methods run: r²SCAN) used 2.1 vCPU-minutes.", "A calculation may also rest on runs that weren't added for it."]}}